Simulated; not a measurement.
{"formula": "RbNa2BO3", "space_group": "Pmmn", "property": "point defect", "of": {"defect": "Ba on Rb's site"}, "method": {"name": "r²SCAN supercell at one k-point, searched from several starting structures in PBEsol, corrected for its size, and set against HSE06's band edges", "program": "VASP 6.6.1, with our DFT code for the band edges and the permittivity, and pydefect 0.10.1 for the correction"}, "notes": ["Charges from +1 to −1 were calculated, in a supercell of 56 atoms whose images lie 10.0 Å apart. There, at one mean-value k-point, away from Γ, VASP relaxed ten defect structures with PBEsol, and then, with r²SCAN, the best at each charge that the defect held. A relaxation stops, often at its first step in the second functional, once it is predicted to gain under 4 meV more in the first or 8 meV in the second, and that gain is counted. One that runs out of steps may have up to 50 meV left. The size correction (after Kumagai and Oba) uses a static permittivity of 6.0 to 7.1 by axis.", "The remaining notes are on the crystal's structure and ground state.", "The gap in r²SCAN is typically 20 to 30% too narrow, by our tests."], "caution": "Some of these results are doubtful; see the notes after them.", "structure": {"origin_choice": 2, "cell": {"a": 5.668, "b": 6.084, "c": 5.526}, "sites": [["Rb", "2a", 0.25, 0.25, 0.1104], ["Na", "4e", 0.25, 0.5187, 0.6343], ["B", "2b", 0.25, 0.75, 0.2133], ["O", "2b", 0.25, 0.75, 0.9639], ["O", "4f", 0.5398, 0.25, 0.655]], "relaxed_in": "r²SCAN", "starting_structure": "a measured one from the Crystallography Open Database"}, "values": {"host_band_gap_eV": 4.85, "stable_charges": [1, 0], "further_charges_may_be_stable": true, "transition_levels": [{"charges": "+1/0", "above_valence_band_eV": null, "below_conduction_band_eV": null}], "formation_energy_with_fermi_level_at_valence_band_top_eV": {"+1": -2.36, "0": null}, "formation_energy_with_fermi_level_in_mid_gap_eV": 0.07, "growth_for_these_energies": {"favours_the_defect": "most", "chemical_potentials_from_elements_at_0_K_eV": {"Ba": -1.48, "Rb": 0.0}, "in_equilibrium_with": ["elemental Rb", "solid Na₃BO₃ from the Materials Project", "solid NaBaBO₃ from the Materials Project"]}, "unpaired_electrons": {"+1": 0, "0": 1}}, "ground_state": {"method": "r²SCAN", "program": "our DFT code", "energy_above_hull_meV_per_atom": 0, "magnetic_order": "none"}, "notes_on_the_results": {"notes": ["Aligned by the mean electrostatic potential, HSE06's valence-band top lies 0.83 eV below r²SCAN's, and its conduction-band bottom 0.16 eV above r²SCAN's, whose gap is 3.86 eV with the supercell's settings. Unless it is said below, a deep level stays put while those edges move, so its depth changes by that edge's shift.", "It isn't known whether the defect can turn negative.", "At a charge of +1, it has 8 O at 2.75 to 3.53 Å, 4 B at 3.07 to 3.23 Å and 8 Na at 3.11 to 3.57 Å, where Rb had 8 O at 2.86 to 3.43 Å, 4 B at 3.09 to 3.35 Å and 8 Na at 3.10 to 3.46 Å. At a charge of 0 the defect has the localised electron. 37% of its orbital is on one Ba, with 16% on one B and 29% in all on three O nearby. The Ba's 6 bonds to O, of 2.75 to 2.87 Å, change by between −0.08 and +0.23 Å.", "The following capture's numbers are only for information, and aren't settled, since the energy of one of its two charges isn't. At a charge of 0 the defect can capture a hole from the valence-band top, which frees 4.17 eV. The atoms then move, by 2.7 amu^½ Å in mass-weighted distance, and give 1.49 eV to phonons, so the emission peaks at 2.68 eV. Of that relaxation, 0.49 eV is the correction for the cell's size, mostly for the ions' polarisation beyond it. The motion and its forces are only those within the cell. By the forces that set off that motion, the phonons' mean energy is 91 meV, and so the Huang–Rhys factor is 16. That makes the band 0.87 eV wide at half its height in the cold, and 0.90 eV at 300 K. The two states' parabolas cross 1.2 eV up, which is the classical barrier to capture without light. Any error in HSE06's gap passes into these energies.", "At a charge of −1 the extra electrons spread widely from each of the search's usual starting structures that settled in PBEsol, whose conduction band lies too low. So four distorted starting structures were relaxed again at a k-point where that band lies 0.85 eV higher. None gave a settled structure with those electrons localised in the gap. A DX centre isn't ruled out.", "At a charge of 0 the electron is loosely trapped. In our tests such ones came out up to 1.1 eV deeper than in HSE06, so that charge's energy and levels aren't settled.", "These numbers aren't settled, and are only for information. With the Fermi level at the valence-band top, the formation energy came out at 1.82 eV at a charge of 0. A localised carrier's energy is from an orbital of the distorted cell without it, and moves with its band edge from r²SCAN to HSE06. Counted from the valence-band top, the runs put the level (+1/0) at 4.17 eV.", "O₂ is taken as no richer than at 1000 K and 1 bar, and all else is at 0 K. With the Fermi level less than 2.36 eV above the valence-band top its energy is below zero, so it would form until it had pushed the Fermi level back.", "Only the nearest neighbours are listed, so longer bonds may be left out. HSE06 often makes so wide a gap too narrow, by a few tenths of an eV or, in the widest, by over 2 eV, so levels may lie further from one edge or both than is given, and one just inside the true gap may be missed. The edges' error also passes into the formation energies of charged states, and of those with a shallow or localised carrier."], "on_the_method": {"known_error": "Twenty donors' levels were 0.15 eV from measured ones on average, but the seven deeper than 0.1 eV were 0.4 off and the worst 1.4; formation energies were 0.5 eV off for Schottky and Frenkel pairs, nearly all in halides, and a like calculation of neutral oxygen vacancies was 0.8 eV off."}}, "run_times": {"this_property": ["Our DFT code, r²SCAN single point (14 atoms, 54 k-points): 8 s on 4 vCPUs (AMD EPYC).", "Our DFT code, HSE06 single point (14 atoms, 36 k-points): 22 s on 16 vCPUs (AMD EPYC).", "Our DFT code, r²SCAN single point with band energies (14 atoms, 108 k-points, bands at 4 k-points): 9 s on 4 vCPUs (AMD EPYC).", "Our DFT code, r²SCAN DFPT Γ-point phonons, permittivity and Born charges with their ground state (14 atoms, 54 k-points, further k-points of its own for the field's response): 25 s on 16 vCPUs (AMD EPYC).", "pydefect, finite-size charge corrections, 13 runs: 2 to 4 s each on 4 vCPUs (AMD EPYC), summing to 32 s.", "Its runs, timed or not, include those on the perfect crystal, and any on an element, but not those behind its hull of competing phases."]}}